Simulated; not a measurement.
{"material": "amorphous SiO₂/largely crystalline HfO₂ with an oxide layer of 50% Mg and 50% Nb", "family": "dipole layers between amorphous silica and largely crystalline hafnia", "design": {"dopant": "Nb", "codopant": "Mg", "share": 50}, "added_cations_1e14_per_cm2": {"Mg": 3.63, "Nb": 3.63}, "method": "Learned potentials made this structure. NEP89 quenched the two films, and PET-MAD relaxed them, and then, with every mass set to 25 u, melted the middle of the stack at 5000 K, held it at 3200 K for 4.5 ps, cooled it to 1400 K in 9 ps and then to 100 K, and relaxed it. r²SCAN at 500 eV (PAW, Γ point, dipole correction) then relaxed it for up to 12 steps, towards 0.12 eV/Å. Atoms tagged 0 stayed where the potentials put them, and those tagged 2 moved as one body. The undoped stacks' and crystalline oxides' values were calculated beforehand in the DFT code, with the same PAW files. A threshold shift is the vacuum step of a blank, which is the same stack with a layer of HfO₂, less this stack's.", "check_against_measurements": "This method missed its check: for six elements, differences between mean shifts were 0.32 V off, where 0.25 was allowed and predicting no change gives 0.44. That supports a large change's direction, and not its size. The other quantities are unchecked. No measured shift was compared for Nb.", "limits": "There is no silicon channel, gate metal or fixed charge, and the layer was put at the interface by hand. The potentials have no explicit long-range electrostatics. PET-MAD's energies favour large dipoles more than r²SCAN's do, so it probably exaggerates differences between layers. The slab's free faces can set its gap. The melt's height is fixed by an assumed volume for each oxide, which the added thickness mostly repeats.", "note": "This is one small glass. Its step scatters from glass to glass by 0.6 to 1.2 V, depending on the layer, so only the mean of many is a prediction. A state's shares are as the DFT code divides it among the atoms, and another division would give other shares.", "zero_of_the_shifts": "The blank only adds HfO₂ to HfO₂, which should shift nothing, yet its vacuum step lies 0.26 ± 0.05 V from that of the stack with no layer, for an unknown cause. So the zero of these shifts is unsure by about that much, and those from the blank were mostly more negative than the measured ones. This layer's mean shift is negative from the blank and positive from the stack with no layer, so the calculation doesn't show which way it moves a threshold.", "threshold_shift_of_all_cells_V": {"mean": -0.062, "standard_error": 0.082, "cells": 128, "mean_from_the_stack_with_no_layer": 0.203}, "r2SCAN": {"vacuum_step_hafnia_less_silica_eV": -1.902, "slab_gap_eV": 2.84, "highest_filled_state_shares": {"Si": 0.04, "O": 0.95, "Hf": 0.0, "Nb": 0.0, "Mg": 0.01}, "lowest_empty_state_shares": {"Si": 0.01, "O": 0.3, "Hf": 0.05, "Nb": 0.64, "Mg": 0.0}, "threshold_shift_V": 0.297, "largest_force_left_eV_per_angstrom": 0.104, "dopants": {"Mg": {"effective_coordination_number": 3.91, "oxygen_bond_angstrom": 2.003, "share_of_its_oxygens_on_Si": 0.58, "share_of_its_oxygens_on_Hf": 0.42}, "Nb": {"effective_coordination_number": 4.6, "oxygen_bond_angstrom": 1.932, "share_of_its_oxygens_on_Si": 0.06, "share_of_its_oxygens_on_Hf": 0.83}}, "Si_O_Si_bridges": 44, "oxygens_on_one_Si": 8, "O_O_bonds": 0}, "structure_from_the_learned_potentials": {"cell_angstrom": [10.5, 10.5, 29.0], "elements": "Si Si O O Si O O Si O Si Si Si O O O O Si Si O O O O Si O O O O O Si O Si O O O O O Si O Si O Si O O O O O O O O O Si O Si Si Si Si O Si O O O O O Si Si O O O O O O Si O Hf O Hf O O O O O O O O O Hf O Hf Hf O O O O O O Hf Hf O Hf Hf O O O O O O Hf Hf O Hf Hf Hf O O Hf O Hf O O Hf O Hf O O Hf Hf O Hf O O O O O O Hf O O O O Hf O Hf O O O O Nb Mg O O Nb O O O O O O Mg Nb O Nb O Mg O O Mg", "tags": "0110000100011010001011010101101001010110101110000001011100011110110101012221211111212112122112121111211222211121222122222222121122211122112211111111111111111111111111", "positions_angstrom": [[4.136, 7.156, 6.319], [8.307, 9.588, 13.198], [7.178, 3.202, 13.678], [8.192, 3.64, 8.638], [0.783, 10.255, 5.971], [3.46, 0.611, 9.003], [5.888, 6.121, 8.538], [4.092, 7.72, 11.923], [10.328, 5.417, 7.916], [1.398, 2.364, 6.465], [1.23, 7.497, 5.89], [6.262, 7.299, 14.094], [0.619, 8.92, 11.387], [1.045, 3.868, 6.041], [2.315, 2.925, 9.641], [9.166, 0.664, 8.836], [3.33, 0.616, 7.396], [4.938, 7.411, 8.935], [4.937, 7.214, 13.185], [4.761, 0.127, 6.857], [7.04, 5.918, 13.766], [5.849, 7.282, 15.7], [5.347, 4.935, 7.516], [5.682, 1.341, 12.56], [4.253, 4.158, 8.425], [7.015, 8.693, 13.732], [7.31, 9.97, 7.072], [1.406, 6.386, 9.753], [9.756, 8.207, 11.118], [4.71, 5.647, 6.2], [8.579, 3.413, 10.211], [0.608, 2.029, 7.846], [0.932, 1.259, 5.336], [1.048, 0.62, 9.933], [3.703, 7.352, 7.878], [3.331, 4.981, 10.793], [5.804, 9.42, 7.141], [4.645, 2.691, 10.69], [9.779, 5.365, 12.112], [8.168, 1.87, 6.691], [10.443, 1.53, 9.216], [9.794, 10.191, 6.568], [8.008, 4.677, 15.807], [8.089, 0.71, 13.166], [2.607, 7.069, 12.048], [0.265, 6.257, 5.447], [1.03, 7.616, 7.52], [5.348, 8.243, 6.072], [2.071, 10.156, 6.99], [5.714, 8.797, 8.644], [7.937, 3.423, 7.064], [10.035, 2.705, 10.21], [8.584, 0.428, 7.315], [2.453, 1.395, 10.088], [3.742, 3.72, 9.886], [2.021, 5.849, 11.144], [6.418, 3.913, 6.887], [10.377, 4.962, 6.354], [2.784, 7.264, 5.462], [4.715, 7.292, 10.497], [9.563, 6.941, 12.136], [7.621, 2.492, 11.145], [8.803, 4.836, 10.922], [0.256, 6.779, 8.685], [7.153, 1.928, 12.626], [8.52, 9.166, 11.622], [2.973, 2.084, 6.766], [9.648, 7.63, 9.54], [0.846, 8.879, 5.12], [0.842, 5.034, 11.893], [8.918, 4.305, 6.109], [7.853, 4.582, 14.175], [3.571, 0.332, 23.816], [10.191, 7.329, 22.352], [6.057, 2.08, 22.052], [4.078, 5.465, 19.596], [6.054, 5.579, 22.059], [0.965, 1.977, 18.79], [2.866, 3.938, 13.468], [6.068, 9.162, 18.823], [2.35, 2.547, 16.374], [6.161, 2.54, 17.527], [0.806, 9.078, 22.06], [3.928, 2.09, 18.375], [0.803, 5.58, 22.066], [7.603, 5.521, 19.862], [3.7, 5.794, 17.701], [2.278, 2.08, 23.444], [5.863, 9.115, 16.831], [8.819, 3.828, 23.821], [8.78, 2.085, 21.857], [10.398, 7.322, 20.281], [9.262, 9.017, 18.455], [3.533, 2.087, 21.86], [7.508, 7.411, 20.243], [10.19, 3.83, 22.349], [2.396, 7.247, 17.134], [10.441, 0.635, 16.321], [9.631, 9.155, 16.23], [9.182, 2.136, 19.641], [6.056, 9.079, 22.057], [2.252, 7.571, 19.353], [4.686, 7.294, 20.292], [3.531, 9.078, 21.864], [3.569, 3.829, 23.819], [8.777, 5.579, 21.864], [2.277, 5.578, 23.449], [4.007, 9.053, 19.554], [5.124, 0.351, 16.482], [7.897, 9.282, 19.824], [2.276, 9.078, 23.447], [0.664, 9.014, 19.326], [8.819, 0.332, 23.811], [8.818, 7.33, 23.822], [7.526, 9.078, 23.445], [3.889, 8.613, 17.555], [10.194, 0.33, 22.344], [6.378, 3.828, 23.87], [3.528, 5.579, 21.862], [7.528, 2.08, 23.441], [3.568, 7.329, 23.817], [4.944, 0.33, 22.346], [6.38, 0.332, 23.87], [1.128, 3.828, 23.876], [2.743, 1.857, 19.847], [7.526, 5.578, 23.447], [2.313, 4.341, 19.782], [2.549, 4.429, 15.214], [1.131, 0.331, 23.87], [1.128, 7.332, 23.88], [6.378, 7.33, 23.873], [9.356, 2.874, 17.73], [4.737, 0.545, 20.207], [2.28, 10.332, 19.654], [4.94, 3.829, 22.345], [8.78, 9.076, 21.862], [3.996, 1.684, 14.58], [10.118, 3.889, 20.284], [0.806, 2.081, 22.057], [4.94, 7.327, 22.346], [3.949, 9.316, 11.867], [0.68, 5.516, 19.636], [4.881, 3.648, 20.242], [0.377, 4.017, 15.861], [9.519, 9.304, 14.235], [2.863, 1.081, 11.614], [5.955, 2.179, 19.261], [3.984, 2.513, 12.753], [0.925, 5.788, 17.692], [9.076, 5.563, 18.52], [4.361, 2.093, 16.26], [9.971, 0.233, 20.236], [0.966, 8.748, 17.31], [4.531, 4.022, 15.857], [9.333, 4.684, 13.515], [7.457, 3.374, 19.842], [7.73, 9.469, 16.432], [4.78, 0.488, 11.138], [0.491, 2.244, 16.948], [7.45, 0.887, 19.536], [9.634, 5.328, 16.696], [9.6, 7.005, 16.044], [5.485, 5.494, 16.775], [2.407, 6.402, 15.361], [6.036, 5.491, 18.686], [2.07, 9.799, 12.006]]}, "structure_after_r2SCAN": {"cell_angstrom": [10.5, 10.5, 29.0], "elements": "Si Si O O Si O O Si O Si Si Si O O O O Si Si O O O O Si O O O O O Si O Si O O O O O Si O Si O Si O O O O O O O O O Si O Si Si Si Si O Si O O O O O Si Si O O O O O O Si O Hf O Hf O O O O O O O O O Hf O Hf Hf O O O O O O Hf Hf O Hf Hf O O O O O O Hf Hf O Hf Hf Hf O O Hf O Hf O O Hf O Hf O O Hf Hf O Hf O O O O O O Hf O O O O Hf O Hf O O O O Nb Mg O O Nb O O O O O O Mg Nb O Nb O Mg O O Mg", "tags": "0110000100011010001011010101101001010110101110000001011100011110110101012221211111212112122112121111211222211121222122222222121122211122112211111111111111111111111111", "positions_angstrom": [[4.136, 7.156, 6.319], [8.439, 9.588, 13.107], [7.24, 3.148, 13.646], [8.192, 3.64, 8.638], [0.783, 10.255, 5.971], [3.46, 0.611, 9.003], [5.888, 6.121, 8.538], [4.079, 7.738, 11.909], [10.328, 5.417, 7.916], [1.398, 2.364, 6.465], [1.23, 7.497, 5.89], [6.372, 7.274, 13.965], [0.681, 8.844, 11.241], [1.045, 3.868, 6.041], [2.32, 2.948, 9.639], [9.166, 0.664, 8.836], [3.33, 0.616, 7.396], [4.938, 7.411, 8.935], [4.992, 7.317, 13.153], [4.761, 0.127, 6.857], [7.015, 5.834, 13.578], [6.073, 7.241, 15.582], [5.347, 4.935, 7.516], [5.75, 1.273, 12.481], [4.253, 4.158, 8.425], [7.188, 8.643, 13.65], [7.31, 9.97, 7.072], [1.392, 6.392, 9.766], [9.78, 8.194, 11.038], [4.71, 5.647, 6.2], [8.604, 3.415, 10.193], [0.608, 2.029, 7.846], [0.932, 1.259, 5.336], [1.062, 0.641, 9.96], [3.703, 7.352, 7.878], [3.347, 5.009, 10.758], [5.804, 9.42, 7.141], [4.659, 2.7, 10.666], [9.802, 5.384, 12.084], [8.168, 1.87, 6.691], [10.45, 1.523, 9.213], [9.794, 10.191, 6.568], [8.038, 4.759, 15.729], [8.175, 0.699, 13.135], [2.627, 7.042, 12.074], [0.265, 6.257, 5.447], [1.03, 7.616, 7.52], [5.348, 8.243, 6.072], [2.071, 10.156, 6.99], [5.714, 8.797, 8.644], [7.937, 3.423, 7.064], [10.06, 2.714, 10.197], [8.584, 0.428, 7.315], [2.472, 1.423, 10.082], [3.748, 3.734, 9.88], [2.035, 5.85, 11.141], [6.418, 3.913, 6.887], [10.377, 4.962, 6.354], [2.784, 7.264, 5.462], [4.716, 7.302, 10.495], [9.567, 6.958, 12.094], [7.657, 2.471, 11.107], [8.814, 4.83, 10.922], [0.256, 6.779, 8.685], [7.211, 1.883, 12.574], [8.589, 9.209, 11.52], [2.973, 2.084, 6.766], [9.605, 7.605, 9.486], [0.846, 8.879, 5.12], [0.86, 5.028, 11.89], [8.918, 4.305, 6.109], [7.868, 4.564, 14.1], [3.876, 0.258, 23.579], [10.496, 7.256, 22.115], [6.362, 2.007, 21.815], [4.404, 5.412, 19.35], [6.36, 5.506, 21.822], [1.228, 1.93, 18.581], [3.023, 3.962, 13.355], [6.368, 9.12, 18.589], [2.6, 2.647, 16.295], [6.46, 2.572, 17.338], [1.111, 9.004, 21.823], [4.219, 1.93, 18.12], [1.109, 5.507, 21.828], [7.951, 5.44, 19.646], [4.017, 5.755, 17.462], [2.583, 2.007, 23.207], [6.154, 9.119, 16.594], [9.125, 3.755, 23.584], [9.086, 2.012, 21.62], [10.721, 7.241, 20.047], [9.583, 8.937, 18.25], [3.838, 2.014, 21.623], [7.811, 7.336, 20.007], [10.496, 3.756, 22.112], [2.718, 7.247, 16.918], [10.775, 0.587, 16.1], [9.934, 9.124, 16.035], [9.485, 2.07, 19.407], [6.361, 9.005, 21.82], [2.572, 7.534, 19.12], [4.997, 7.237, 20.054], [3.837, 9.004, 21.626], [3.874, 3.756, 23.582], [9.083, 5.505, 21.627], [2.582, 5.505, 23.212], [4.324, 9.008, 19.328], [5.554, 0.394, 16.188], [8.19, 9.202, 19.581], [2.582, 9.005, 23.21], [0.985, 8.966, 19.115], [9.125, 0.259, 23.574], [9.123, 7.256, 23.585], [7.831, 9.005, 23.208], [4.175, 8.659, 17.323], [10.499, 0.257, 22.107], [6.684, 3.755, 23.633], [3.833, 5.505, 21.625], [7.833, 2.007, 23.204], [3.873, 7.255, 23.58], [5.249, 0.257, 22.109], [6.686, 0.258, 23.633], [1.433, 3.755, 23.639], [3.027, 1.83, 19.605], [7.831, 5.505, 23.21], [2.619, 4.274, 19.518], [2.811, 4.464, 15.101], [1.436, 0.257, 23.633], [1.433, 7.258, 23.643], [6.683, 7.257, 23.636], [9.62, 2.822, 17.495], [5.081, 0.482, 19.984], [2.59, 10.3, 19.451], [5.245, 3.756, 22.108], [9.085, 9.002, 21.625], [4.025, 1.616, 14.478], [10.392, 3.85, 20.043], [1.111, 2.008, 21.82], [5.246, 7.254, 22.109], [3.896, 9.325, 11.826], [0.982, 5.448, 19.371], [5.142, 3.541, 19.998], [0.594, 4.01, 15.621], [9.73, 9.317, 14.05], [2.893, 1.107, 11.604], [6.263, 2.106, 19.04], [4.076, 2.491, 12.672], [1.199, 5.758, 17.439], [9.353, 5.511, 18.245], [4.628, 2.072, 16.074], [10.283, 0.167, 20.008], [1.277, 8.72, 17.102], [4.838, 3.968, 15.625], [9.367, 4.717, 13.504], [7.75, 3.304, 19.664], [8.045, 9.409, 16.288], [4.79, 0.433, 11.081], [0.761, 2.218, 16.729], [7.779, 0.827, 19.257], [9.876, 5.305, 16.416], [9.893, 6.979, 15.781], [5.909, 5.37, 16.575], [2.664, 6.44, 15.15], [6.344, 5.395, 18.522], [2.019, 9.852, 11.927]]}, "run_times": ["melt and quench of 2 cells with the learned potential PET-MAD, 64 runs (166 atoms): 3,460 to 5,289 s each on 4 vCPUs (AMD EPYC).", "r²SCAN relaxation, 128 runs (166 atoms): 103 to 1,461 s each on 16 vCPUs (AMD EPYC, Intel Xeon).", "HSE06 single point, 4 runs (166 atoms): 423 to 511 s each on 16 vCPUs (AMD EPYC)."]}